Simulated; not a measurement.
{"formula": "MgPtAu2", "space_group": "P4/mmm", "property": "orbital make-up of the electronic states", "method": {"name": "r²SCAN, with Löwdin's projections of the states", "program": "our DFT code", "known_error": "In our tests on 61 crystals, our DFT code and VASP agreed within 0.05 eV on a centre and 1 point on a share nine times in ten, but another choice of orbitals often changes a share by 10 to 60% of itself, and typically moves a centre by 0.1 eV, or by 0.3 for an early metal's d and 0.7 for a metal's p."}, "notes": ["Our DFT code projects the states on free atoms' orbitals, made orthogonal by Löwdin's method, and our own script averages over energy, so counts and shares are approximate.", "A shell's centre is the mean energy of the middle 80% of its filled states, over all its element's atoms, and its marks are the means around their 10% and 90% points. Its count includes its share of the bonds, so a formally empty shell has one too.", "Energies are from the Fermi level, and states are counted down to −12 eV. A shell may have gaps between its marks, so its centre is a mean and needn't be a level. Weight in a distant band can pull a mark far out, and the centre too.", "Densities of states are of both spins, and are converged to about 5%, except beside narrow peaks and in dips. Those at the Fermi level are averaged over about 0.1 eV, so beside a steep edge they take in its tail.", "These states are calculated without spin–orbit coupling, which would split Au 5d and Pt 5d."], "caution": "Some of these results are doubtful; see the notes after them.", "structure": {"cell": {"a": 4.021, "c": 4.049}, "sites": [["Mg", "1a", 0, 0, 0], ["Pt", "1c", 0.5, 0.5, 0], ["Au", "2e", 0, 0.5, 0.5]], "relaxed_in": "r²SCAN", "starting_structure": "a calculated one from the Alexandria database"}, "values": {"filled_shells": {"Pt 5d": {"electrons_per_atom": 9.3, "centre_eV": -2.95, "lower_mark_eV": -5.8, "upper_mark_eV": -1.4}, "Au 5d": {"electrons_per_atom": 9.7, "centre_eV": -4.88, "lower_mark_eV": -6.5, "upper_mark_eV": -2.5}}, "states_at_the_fermi_level_per_eV_per_atom": 0.17, "mean_states_per_eV_per_atom_in_ranges_from_the_fermi_level": {"−1.5 to 0 eV": 0.4, "−0.3 to 0 eV": 0.18, "0 to 0.3 eV": 0.17, "0 to 1.5 eV": 0.27}, "shares_at_the_fermi_level_percent": {"Au 5d": 16, "Pt 5d": 14, "the rest": 70}, "states_at_the_fermi_level_per_eV_per_atom_of_its_element": {"Pt 5d": 0.092, "Au 5d": 0.055}}, "ground_state": {"method": "r²SCAN", "program": "our DFT code", "energy_above_hull_meV_per_atom": 0, "magnetic_order": "none"}, "notes_on_the_results": {"notes": ["Within 1.5 eV of the Fermi level the density of states, per eV and atom and averaged over about 0.1 eV, is highest (0.80) at the lower end of that range. Within 1.5 eV of the Fermi level it is lowest (0.16) at +0.15 eV.", "The rest of the states lies in shells that aren't named, such as most elements' outer s, or in no orbital, as between the atoms. At the Fermi level it is so large that the named shells are a poor description. Most metals' empty p shells aren't projected on, so their neighbours' counts and shares take in part of that weight."]}, "run_times": {"this_property": ["Our DFT code, r²SCAN single point with density of states (4 atoms, 9×9×9 k-mesh, 16×16×16 k-mesh for the density of states): 20 s on 4 vCPUs (AMD EPYC)."]}}